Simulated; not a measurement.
{"formula": "Rb2K3InPb8", "space_group": "R-3m", "property": "electric field gradients and quadrupole couplings", "method": {"name": "r²SCAN", "program": "dft", "known_error": "In our tests on 74 crystals, 83 quadrupole couplings of various elements lay typically 10% from the measured ones, and within 25% four times in five, though small ones can be far off."}, "notes": ["The gradients are for atoms at rest. Vzz is the tensor's principal value of largest size. A coupling is the size of eQVzz/h, for the isotope's tabulated quadrupole moment Q (Stone, IAEA, INDC(NDS)-0833, 2021). A site's number counts its element's sites in the structure's order.", "Spin–orbit coupling is left out, which can move the gradients at and beside In and Pb. In our tests it moved some heavy elements' by next to nothing, and Bi's in Bi₂Se₃ by over half.", "We haven't compared a gradient at Pb1 and Pb2 with measurement, so the known error doesn't cover it.", "The remaining notes are on the crystal's structure and ground state.", "The ground state's two gaps alone don't show whether spin–orbit coupling has inverted the bands.", "Without spin–orbit coupling, the gap in r²SCAN of a compound of Pb, Bi or Po can be far wider than the real one, as it is in PbTe and Bi₂Te₃."], "structure": {"cell": {"a": 7.018, "c": 38.534}, "sites": [["Rb", "6c", 0, 0, 0.2799], ["K", "3a", 0, 0, 0], ["K", "6c", 0, 0, 0.181], ["In", "3b", 0, 0, 0.5], ["Pb", "6c", 0, 0, 0.3746], ["Pb", "18h", 0.1589, 0.8411, 0.5639]], "relaxed_in": "r²SCAN", "starting_structure": "a calculated one, made by putting other elements into a structure from the Materials Project or the Crystallography Open Database and relaxing it with the learned potential PET-OMat"}, "values": {"sites": {"Rb": {"Vzz_1e21_V_per_m2": 1.79, "asymmetry": 0.0, "isotope": "87Rb", "quadrupole_coupling_size_MHz": 5.78, "highest_NQR_line_MHz": 2.89}, "K1": {"Vzz_1e21_V_per_m2": -0.32, "asymmetry": 0.0, "isotope": "39K", "quadrupole_coupling_size_MHz": 0.472, "highest_NQR_line_MHz": 0.236}, "K2": {"Vzz_1e21_V_per_m2": 0.36, "asymmetry": 0.0, "isotope": "39K", "quadrupole_coupling_size_MHz": 0.526, "highest_NQR_line_MHz": 0.263}, "In": {"Vzz_1e21_V_per_m2": -11.2, "asymmetry": 0.0, "Vzz_axis": "along c", "isotope": "115In", "quadrupole_coupling_size_MHz": 209, "highest_NQR_line_MHz": 34.8}, "Pb1": {"Vzz_1e21_V_per_m2": -3.73, "asymmetry": 0.0}, "Pb2": {"Vzz_1e21_V_per_m2": 24.6, "asymmetry": 0.32}}}, "ground_state": {"method": "r²SCAN", "program": "dft", "energy_above_hull_meV_per_atom": 5, "magnetic_order": "none"}, "notes_on_the_results": {"notes": ["By Löwdin's projections, In's p orbital along the axis of Vzz holds 0.69 electrons, and the two across it 0.66 each on average. These counts move charge from anions to cations, so they compare only between sites with like neighbours, and to about 0.03 electron. In our tests an imbalance of under 0.2 electron followed the gradient poorly."]}, "run_times": {"this_property": ["r²SCAN single point with electric field gradients (14 atoms, 81 k-points): 34 s on 4 vCPUs (Intel Xeon).", "r²SCAN single point (14 atoms, 81 k-points): 47 s on 4 vCPUs (Intel Xeon).", "Together these used 5.4 vCPU-minutes."]}}